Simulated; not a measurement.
{"fragment": "cyclo[CH2CH2CH2CH2CH]", "formula": "C5H9", "face": "IrAl(110)", "about": "Part of a network of reactions for the thermal atomic layer deposition of IrAl on itself. The slab was cut from the crystal at rev-vdW-DF2's lattice (a = 3.006 Å), and is 6.5 Å thick, with its lowest 50% of atoms held and Al and Ir outermost. In rev-vdW-DF2 it had the lowest surface energy, by only 1 to 3%, of 8 endings of 5 low-index faces that aren't polar, each in its smallest cell, at chemical potentials midway between those of the film's equilibria with its two neighbouring solids. In rev-vdW-DF2's tests of this slab with Cl, CO and an adatom, a finer k-mesh than the energies' moved an energy of adsorption by up to 0.04 eV (2.2%), a wider cell (where the site was the same) by 0.02 eV (1.0%), and more held layers by 0.08 eV (4.1%), where the percentages are of those energies' mean size.", "method": "Plane-wave PAW DFT. rev-vdW-DF2 made the structures and vibrations, from starts that learned potentials proposed, and r²SCAN+rVV10, optB88-vdW and RPBE are single points on those structures. optB88-vdW is close kin to rev-vdW-DF2, so their agreement shows little, and RPBE has no dispersion, so it binds large fragments too weakly. A star marks what is adsorbed. Each fragment is alone in its cell on a clean face, where a film that grows is crowded and rough. Energies are electronic, with no zero-point energy unless they say so. The slab is Al32Ir32, with its lowest 32 atoms held, in a cell of 1.02 nm² by 25 Å, with a dipole correction. Its k-mesh is 2×2 shifted for structures and 3×3 for energies, which are extrapolated from a Gaussian smearing of 0.2 eV. Each energy had a search for lower electronic states. rev-vdW-DF2's also tested for a magnet, and the other methods have spin only where it found one. Free molecules and solids were relaxed in rev-vdW-DF2 too, in cells and meshes of their own, and each method has one cutoff for them and the slab. Atoms count as bonded within 1.22 times the sum of their covalent radii plus 0.1 Å, and hollows of different stacking aren't told apart. Wavenumbers are with the slab held still, so by the reduced mass the stretch of a bond to one of its atoms is too low, by up to about half where that atom is much the lighter.", "search": "The learned potential PET-MAD relaxed 112 starts, which were made by docking it at random sites. It then tried 96 changes to the lowest. Another learned potential relaxed 144 more starts. DFT relaxed 5 of the proposed structures.", "known_errors": ["Against 9 binding energies of H, O and small molecules on Ru, Rh and Ir, derived from measurements, the mean absolute error was 0.33 eV (29% of the mean size) in rev-vdW-DF2, 0.49 (43%) in r²SCAN+rVV10, 0.33 (29%) in optB88-vdW and 0.29 (25%) in RPBE. In rev-vdW-DF2, all of them were too strong. RPBE's error is mostly that of NH₃ and two alkanes, which it binds too weakly or not at all. In rev-vdW-DF2, 7 differences between them of over 0.2 eV (0.61 on average) were 25% off, and 100% had the right sign. So rev-vdW-DF2 missed our pass mark (0.2 eV and 25%, with differences under 50% off and 85% right in sign). Trends between faces are barely tested. No measured case had a halogen, a precursor or a large ligand, or was on Mo or a compound.", "A random 75 early fragments were searched again, about three times as hard and from another seed. In rev-vdW-DF2 that found a state over 0.1 eV lower (3% of a mean formation energy) in 6 of them, by at most 0.8 eV. The larger ones among them had had about 50 to 65 starts on PET-MAD, where later ones have 112."], "first_starts_that_became_something_else_on_PET-MAD": {"cyclo[CH2CH2CH2CHCH]* + H*": 3}, "formation_energy_eV": {"reaction": "5 CH4(g) → cyclo[CH2CH2CH2CH2CH]* + 5.5 H2(g)", "rev-vdW-DF2": 3.57, "r²SCAN+rVV10": 4.0, "optB88-vdW": 3.56, "RPBE": 5.04, "range": "1.48 eV, 37% of their mean size (0.44 eV without RPBE)", "signs": "agree"}, "in_rev-vdW-DF2": {"bonded": "C to 1 Ir", "bonds_to_the_slab_Å": {"C1–Ir(s)": [2.17]}, "own_bonds_Å": {"C1–C3": 1.54, "C3–C6": 1.54, "C6–C9": 1.56, "C1–C12": 1.54, "C9–C12": 1.54}, "bader_charge_e": -0.19, "bader_charges_e": {"C1": -0.12, "C3": 0.03, "C6": 0.03, "C9": 0.03, "C12": 0.03}, "work_function_eV": {"clean": 5.22, "with_it": 4.82}, "d_band_centre_of_the_bonded_atoms_when_clean_eV": -1.69, "largest_move_of_a_slab_atom_Å": 0.16, "wavenumbers_cm-1": "34 39 48 87 163 186 197 400 608 656 769 788 874 884 924 932 935 1021 1035 1070 1157 1161 1192 1198 1243 1262 1275 1279 1283 1395 1419 1435 1454 2858 2875 2894 2923 2929 2953 2966 2986 3007", "poses_and_their_eV_above_it_on_the_structures_mesh": [["C to 1 Ir", 0.0], ["C to 1 Ir", 0.05]], "structure_Å": "C1 0.00 0.00 2.09; H2 0.14 1.06 2.36; C3 1.11 -0.77 2.83; H4 2.12 -0.38 2.64; H5 1.12 -1.83 2.51; C6 0.70 -0.68 4.31; H7 1.18 0.19 4.78; H8 1.02 -1.57 4.88; C9 -0.85 -0.52 4.31; H10 -1.36 -1.32 4.86; H11 -1.14 0.43 4.79; C12 -1.26 -0.50 2.82; H13 -2.15 0.12 2.63; H14 -1.50 -1.53 2.48; Ir(s) -0.01 -0.04 -0.08"}, "run_times": ["a search for a fragment's poses with the learned potential PET-MAD (78 atoms): 306 s on 16 vCPUs (AMD EPYC).", "relaxations with a learned potential, and not DFT (78 atoms): 20 s on one shared H100.", "rev-vdW-DF2 relaxation of a slab, 6 runs (64 to 78 atoms): 18 to 704 s each on 16 vCPUs (AMD EPYC, Intel Xeon).", "rev-vdW-DF2 single point on a slab, with a search for lower electronic states, 3 runs (64 to 78 atoms): 13 to 162 s each on 16 vCPUs (AMD EPYC).", "r²SCAN+rVV10 single point on a slab, with a search for lower electronic states, 2 runs (64 to 78 atoms): 79 to 107 s each on 16 vCPUs (AMD EPYC).", "optB88-vdW single point on a slab, with a search for lower electronic states, 2 runs (64 to 78 atoms): 30 to 39 s each on 16 vCPUs (AMD EPYC).", "RPBE single point on a slab, with a search for lower electronic states, 2 runs (64 to 78 atoms): 19 to 35 s each on 16 vCPUs (AMD EPYC).", "rev-vdW-DF2 force constants of an adsorbate by finite differences in the DFT code, 3 runs (78 atoms): 280 to 512 s each on 16 vCPUs (AMD EPYC, Intel Xeon)."]}